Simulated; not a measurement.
{"formula": "Li6MnFe(CO3)2(PO4)2", "space_group": "Pm", "property": "refractive index and optical absorption", "method": {"name": "r²SCAN+U by independent particles, moved to HSE06's gap, without excitons, local fields, phonons or spin–orbit coupling", "program": "dft", "known_error": "We have no test on magnets, and in our tests on 54 other crystals with direct gaps over 1.2 eV, it missed the refractive index measured below the gap by 3% on average."}, "notes": ["In a magnet one shift for all transitions is crude, and those within an ion's own shell, which colour many such crystals, are missing.", "The onsets share the error of HSE06's gap. In our tests on 44 magnetic insulators of 3d metals, HSE06 missed the measured gap, mostly an edge of absorption, by 0.7 eV on average, and was usually too wide.", "The remaining notes are on the crystal's structure and ground state.", "In our tests on oxides, the gap in r²SCAN with a U missed measured ones by 0.5 eV on average, and was about as often too wide as too narrow.", "r²SCAN+U can choose the wrong magnetic order, or give one to a crystal that really has none."], "caution": "Some of these results are doubtful; see the notes after them.", "structure": {"cell": {"a": 4.949, "b": 6.4, "c": 8.529, "beta": 96.95}, "sites": [["Li", "1a", 0, 0, 0], ["Li", "1b", 0.3876, 0.5, 0.2062], ["Li", "2c", 0.4664, 0.2354, 0.8325], ["Li", "2c", 0.9229, 0.2702, 0.3712], ["Mn", "1a", 0.4159, 0, 0.4406], ["Fe", "1b", 0.9813, 0.5, 0.7695], ["C", "1a", 0.5346, 0, 0.1388], ["C", "1b", 0.8565, 0.5, 0.0623], ["P", "1a", 0.9286, 0, 0.6958], ["P", "1b", 0.4563, 0.5, 0.509], ["O", "1a", 0.0186, 0, 0.5314], ["O", "1a", 0.2853, 0, 0.1627], ["O", "1a", 0.6048, 0, 0.9982], ["O", "1a", 0.6137, 0, 0.6798], ["O", "1a", 0.7192, 0, 0.2606], ["O", "1b", 0.1066, 0.5, 0.039], ["O", "1b", 0.3603, 0.5, 0.6719], ["O", "1b", 0.6749, 0.5, 0.9389], ["O", "1b", 0.7721, 0.5, 0.5283], ["O", "1b", 0.784, 0.5, 0.2021], ["O", "2c", 0.0405, 0.1881, 0.798], ["O", "2c", 0.345, 0.3139, 0.4049]], "relaxed_in": "r²SCAN+U (U = 1.7 eV on Mn and 2.5 eV on Fe)", "starting_structure": "a calculated one from the Materials Project"}, "values": {"refractive_index_at_long_wavelengths": 1.64, "electronic_permittivity": 2.68, "refractive_index_at_589_nm": 1.65, "refractive_index_at_589_nm_by_polarisation": {"along b": 1.6, "at 34° from a": 1.67, "at 27° from c": 1.69}, "birefringence_at_long_wavelengths": 0.083, "birefringence_at_589_nm": 0.087, "abbe_number": 60, "onset_of_direct_absorption_at_1_per_μm_eV": 5.88, "onset_above_band_gap_eV": 1.54, "onset_of_direct_absorption_at_10_per_μm_eV": 6.28, "direct_absorption_at_589_nm_per_μm": 0, "efficiency_of_an_ideal_solar_cell_0.5_μm_thick_by_direct_absorption_percent": 0.0}, "ground_state": {"method": "r²SCAN+U", "program": "dft", "energy_above_hull_meV_per_atom": 57, "magnetic_order": "antiferromagnetic"}, "notes_on_the_results": {"notes": ["Every transition is moved up by 0.72 eV, which makes the least direct gap 4.34 eV, as in HSE06. That is also its band gap, to within 0.02 eV.", "The transition across r²SCAN+U's least direct gap is forbidden or nearly so: its Kane energy 2|p|²/m is under 0.01 eV. No transition at that point up to 3.0 eV higher has a mean Kane energy of 1 eV.", "Direct absorption that is under 1 per μm, but can still matter in a thick piece, begins at the least direct gap of 4.34 eV.", "Some polarisation reaches 1 per μm at 5.17 eV, but from 5.20 to 5.60 eV none does, and only at 6.00 eV do they all. The first polarisation lies at 48° from b and the last nearly perpendicular to the ab plane, 60° apart. In between, the strongest absorption falls back to 0.12 per μm, at 5.26 eV.", "Up to 11 eV, the mean ε₂, smoothed by 0.1 eV, has a peak of 3.1 at 8.8 eV.", "A weaker band lies below the main absorption, and the onset at 1 per μm may be either's."]}, "run_times": {"this_property": ["HSE06 single point with band energies (52 atoms, 12 k-points, bands at 4 k-points, spin-polarised): 2.8 min on 16 vCPUs (Intel Xeon).", "r²SCAN+U single point with independent-particle optics (52 atoms, 72 k-points, 36-point k-mesh for the optics, 299 bands, k·p interpolation between the k-points, spin-polarised): 6.0 min on 16 vCPUs (Intel Xeon).", "r²SCAN+U single point with independent-particle optics (52 atoms, 72 k-points, 1 k-point for the optics, 100 empty bands, spin-polarised): 4.9 min on 16 vCPUs (Intel Xeon).", "Together these used 3.6 vCPU-hours."]}}